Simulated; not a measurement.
{"formula": "Pd5CdAl4", "space_group": "P4/mmm", "property": "plasma frequency and Fermi velocity", "method": {"name": "r²SCAN", "program": "The DFT code and BoltzTraP2 26.3.1", "known_error": "In our tests on 28 metals, its plasma frequencies missed the measured ones by 13% in the median and were mostly too high, most of all in the magnets Fe and FeSn, at 1.7 and 2.6 times the measured."}, "notes": ["BoltzTraP2 interpolated the bands from 2189 irreducible k-points. The sums over the Fermi surface are at 300 K, without spin–orbit coupling. The plasma frequency is Drude's, unscreened. All electrons are taken to have one mean free path λ, which isn't calculated. Correlations that make electrons heavier are left out."], "values": {"plasma_frequency_eV": 7.22, "rms_fermi_velocity_1e5_m_per_s": 9.74, "resistivity_times_mean_free_path_1e-16_ohm_m2": 9.37, "lowest_plasma_frequency_eV": 6.79, "highest_plasma_frequency_eV": 7.43, "resistivity_times_mean_free_path_along_best_axis_1e-16_ohm_m2": 8.61, "resistivity_times_mean_free_path_along_worst_axis_1e-16_ohm_m2": 11.4}, "structure": {"cell": {"a": 3.04, "c": 15.976}, "sites": [["Pd", "1a", 0, 0, 0], ["Pd", "2g", 0, 0, 0.1915], ["Pd", "2g", 0, 0, 0.3784], ["Cd", "1d", 0.5, 0.5, 0.5], ["Al", "2h", 0.5, 0.5, 0.0961], ["Al", "2h", 0.5, 0.5, 0.2895]], "relaxed_in": "r²SCAN", "starting_structure": "a calculated one from the Alexandria database"}, "ground_state": {"method": "r²SCAN", "program": "dft", "energy_above_hull_meV_per_atom": 18, "magnetic_order": "none"}, "notes_on_the_results": {"notes": ["The plasma frequency is 7.43 eV in the ab plane and 6.79 along c, with a root mean square of 7.22. On their own k-mesh, these sums have 0.31 states per eV and atom at the Fermi level.", "The resistivity times λ is 8.61 × 10⁻¹⁶ Ω m² in the ab plane and 11.4 along c, with a harmonic mean of 9.37."]}, "run_times": {"this_property": ["r²SCAN single point with band energies (10 atoms, 324 k-points, bands at 63 k-points): 7 s on 4 vCPUs (AMD EPYC).", "r²SCAN single point with band energies, 9 runs (10 atoms, 324 k-points): from 5 s (bands at 144 k-points) to 22 s (bands at 904 k-points) on 16 vCPUs, summing to 1.8 min.", "BoltzTraP2, band interpolation and Boltzmann transport, 5 runs (10 atoms): from 14 s (7 bands, 144 irreducible k-points) to 44 s (8 bands, 2,189 irreducible k-points) on 4 vCPUs (Intel Xeon), summing to 1.9 min.", "Together these used 37 vCPU-minutes."]}}